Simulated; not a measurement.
{"title": "the first reaction of F₂ near the Ge–Ge back bond of (*Ge)₂GeBr₂, on Ge(111), with one Br on each top Ge atom (after 1 Br₂)", "sort": "an etchant's first reaction at a bond", "process": "chemical etching, by neutral molecules or atoms in a vacuum, with no ions, light or solvent", "equation": "the surface + F₂(g) → 2 F (together on the site's own Ge46), with the surface's Ge37–Ge46 (the named bond) and Ge40–Ge46 (the named bond) parted, which frees GeBr₂F₂", "notation": "A star marks an atom that is bound to the rest of the solid, a dot a dangling bond, and (g) one molecule or atom in the gas.", "surface": "Ge(111), with one Br on each top Ge atom. It was made from the H-ended face, with Br in place of each H. The surface had already been through (*Ge)₃GeBr + Br₂(g) → (*Ge)₂GeBr₂ + *GeBr. Each earlier step gave the lowest such product that a search found, whatever its barrier. A freer search of one of those steps ended with another bond broken, and the search for this step didn't start from that form, whatever its energy. Br74 also leans on Ge37, at 2.7 Å, which the site's formula leaves out. Br74 also leans on Ge40, at 2.7 Å, which the site's formula leaves out.", "molecules": ["F₂, fluorine"], "method": {"slab": "The slab was cut from the bulk crystal, with 3 bilayers and an H-capped back. The lowest bilayer and its H are held. For this record DFT relaxed all but the 27 held atoms of the slab's 74 (Ge₅₄H₉Br₁₁), in a periodic cell of 12.00 by 12.00 Å at 120° (1.25 nm²) that is 30 Å high.", "dft": "Plane-wave PAW DFT, with a cutoff of 570 eV (around which the plane waves fade out), a 2×2 mesh of k-points shifted from Γ by 0.5 and 0.5 of a step, Gaussian smearing of 0.01 eV and a dipole correction. Each gas is one molecule in a box, at the same cutoff. Structures were converged on r²SCAN+rVV10's own forces, to 0.03 eV/Å unless a doubt says otherwise, by our optimiser, in which a learned potential only chooses the next point. Each energy is then a single point with a search for lower electronic states, magnetic ones included. The values in HSE06-D3(BJ), rev-vdW-DF2 and RPBE are such single points on r²SCAN+rVV10's structures, and not those methods' own minima or saddles. RPBE has no dispersion term, so can put a state that dispersion binds, as it does a large adsorbed molecule, far too high.", "search": "Paths were searched with the potential PET-MAD (PET-MAD-S 1.6, learned from r²SCAN without spin), with D3(BJ) added. From 5 choices of reacting atoms it relaxed 80 poses with the bonds half made, tried to climb from 16 of them to saddles, and drove the bonds from 10 other starts, and found 8 paths, repeats included. The choices were of these sorts: end on; side on. One of the lowest paths was then tried in DFT. A lower path, or another reaction altogether, may exist. Any barrier between the gas and the path's start wasn't searched for in DFT. Beside those counts, a second search from 40 new starts, with another learned potential, offered DFT no further path. Paths that begin after some other reaction were refused. That was so for 1 of the first search's tries, so another reaction may come first.", "zero_point_terms": "They are harmonic, from the vibrations of 11 atoms at and around the reacting bonds, with all the others held.", "warnings": "The optimiser's points go through the program's interface for dynamics, which can warn of a trajectory's energy whenever the search jumps to an unrelated structure. A real change of electronic state at a given structure shows against its single point, and is then listed as a doubt."}, "known_errors": ["Where 17 saddles from the same search were set against experiments, mostly for small molecules on silicon and metals, r²SCAN+rVV10's energy from the gas was off by 0.38 eV on average (70% of their mean size), and too low in 16. Against seven measured activation energies of eliminations from silanes, halodisilanes and germanes in the gas, r²SCAN+rVV10 with zero-point terms was off by 0.18 eV on average (8%), and missed our mark on the changes between like reactions (0.28 eV off, or about 100% of their mean size). On those molecules ωB97M-V (7%) and CCSD(T) (5%) met our marks. The highest step of one atom's removal didn't predict the measured activation energies of eight whole etches of Si and SiO₂, and missed our mark. Three of those, all by halogens or their atoms, had a stage for which no path to a stable product was found, and the other five were off by 0.8 eV on average (about 80%).", "In a random 44 steps with a whole barrier, a harder search from another seed moved that by a mean 0.04 eV (3%), and lowered no highest saddle by over 0.05 eV, but in two it found only a barrier 0.3 or 0.5 eV (5 or 48%) higher. Of eight with a partial or stray path, it lowered one by 1.05 eV (75% of those barriers' mean). Of 11 with no barrier, it gave a saddle in one. ", "Energies are electronic ones, extrapolated to no smearing, with no zero-point, thermal or entropy terms and no spin–orbit coupling. They hold for this slab and coverage, and the slab's size wasn't varied for this case.", "A surface that earlier steps prepared may not be in its lowest form. ", "Only this bond was searched, so the etchant may react more easily at another. "], "doubts": ["Some of these results are doubtful; see the notes after them."], "reacting_bonds": {"mechanism_searched": "A search for the cleavage of just this bond found no path from the whole etchant and surface. So this one asked only for one F–F bond's parting beside it, and the equation tells what followed.", "how_the_search_began": "side on", "bonds_to_break": ["F75–F76"], "pairs_that_the_search_drew_together": ["Ge46–F75", "Ge40–F76"], "bonds_free_to_break_or_stay": ["Ge46–Ge40"]}, "outcome": "No barrier was found along this path. DFT followed it downhill to the reacted state. It starts 1.14 eV below the reactants apart, with the gas's nearest atom 2.6 Å from one of the surface's.", "values": [{"quantity": "barrier from the path's start to its end, for a later part of the step", "definition": "No saddle was found, in r²SCAN+rVV10. The other methods didn't test that.", "eV": {"r²SCAN+rVV10": 0.0}}, {"quantity": "reaction energy", "definition": "The energy of the path's end less that of the reactants apart. It's negative where the step releases energy. The product is the minimum in which this path ends, and may not be the lowest.", "eV": {"r²SCAN+rVV10": -8.36, "HSE06-D3(BJ)": -8.0, "rev-vdW-DF2": -7.87, "RPBE": -8.65}, "agreement": "The slab's 3 methods with dispersion agree on the sign, and span 0.49 eV, or 6% of r²SCAN+rVV10's value. RPBE, without dispersion, has the same sign as r²SCAN+rVV10.", "zero_point_term_to_add_eV": {"r²SCAN+rVV10": 0.05}}], "notes": ["HSE06-D3(BJ)'s values are less sure, since the program warned of the surface before the step (dispersion reference change)."], "states": {"about": "All of these are r²SCAN+rVV10's, unless a key names another method. An atom's number is its place in the cell, and a bonded neighbour is any atom within about 1.3 times the sum of the covalent radii, which at a saddle can be a mere contact. Energies count from the surface before the step, with any arriving gas far away. Bader's charges are left out where their basins were doubtful, and on a slab with covalent bonds between like atoms, where their signs can mislead. Löwdin's are on another scale, and are too positive by the electrons that their orbitals miss, as their mean shows. A slab's gap and edges are those of the whole thin slab at its k-points, surface states and underside included, so they aren't the material's own. Those points omit Γ, so they can overstate even the slab's gap, and serve only to compare states. Where a molecule has no bound empty level, its LUMO is a state of its box. The dipole is the whole cell's, and is positive where its positive end is on top.", "in_order": [{"state": "the surface before the step", "is": "a minimum", "lengths_Å": {"Ge46–Ge40": 2.89}, "bonded_neighbours_Å": {"Ge40": "Ge50 2.40, Ge49 2.44, Ge31 2.59, Ge46 2.89, Br74 2.73", "Ge46": "Br73 2.35, Br64 2.39, Ge37 2.89, Ge40 2.89"}, "loewdin_charges_e": {"Ge40": 0.03, "Ge46": 0.34, "mean of all atoms": 0.03}, "gap_eV": {"r²SCAN+rVV10": 0.82, "HSE06-D3(BJ)": 1.06}, "band_edges_from_the_vacuum_eV": {"r²SCAN+rVV10": {"highest_filled": -5.96, "lowest_empty": -5.15}, "HSE06-D3(BJ)": {"highest_filled": -6.11, "lowest_empty": -5.04}}, "dipole_e_Å": -0.96}, {"state": "the arriving gas", "is": "a molecule of F₂", "lengths_Å": {"F75–F76": 1.4}, "bonded_neighbours_Å": {"F75": "F76 1.40", "F76": "F75 1.40"}, "loewdin_charges_e": {"F75": 0.02, "F76": 0.02, "mean of all atoms": 0.02}, "homo_lumo_gap_eV": {"r²SCAN+rVV10": 4.73, "HSE06-D3(BJ)": 7.19}}, {"state": "the path's start", "is": "no minimum, but the point from which DFT's free relaxation began, as the potential's search placed it", "energy_eV": -1.14, "lengths_Å": {"F75–F76": 1.45, "Ge46–F75": 5.42, "Ge40–F76": 7.57, "Ge46–Ge40": 4.0}, "other_bonds_since_the_reactants": "Ge37–Ge46 parted"}, {"state": "the path's end", "is": "a minimum", "energy_eV": -8.36, "lengths_Å": {"F75–F76": 2.7, "Ge46–F75": 1.71, "Ge40–F76": 7.94, "Ge46–Ge40": 6.39}, "bonded_neighbours_Å": {"Ge40": "Ge31 2.43, Ge49 2.44, Ge50 2.45", "Ge46": "F76 1.71, F75 1.71, Br64 2.25, Br73 2.25", "F75": "Ge46 1.71", "F76": "Ge46 1.71"}, "loewdin_charges_e": {"Ge40": -0.17, "Ge46": 1.4, "F75": -0.46, "F76": -0.46, "mean of all atoms": 0.03}, "gap_eV": {"r²SCAN+rVV10": 0.84, "HSE06-D3(BJ)": 1.15}, "dipole_e_Å": -1.01, "other_bonds_since_the_reactants": "Ge46–F76 formed, and Ge37–Ge46 parted"}]}, "structures": {"about": "Positions in Å of the reacting groups and the atoms that hold them, with the vacuum along +z. The minima and saddles are r²SCAN+rVV10's. The slab is periodic in its plane, so two bonded atoms may be printed a cell apart.", "the path's start": "Ge31 5.99 8.07 11.80; Ge40 5.85 7.99 14.28; Ge46 4.24 8.20 17.93; Ge49 7.98 7.00 14.87; Ge50 6.10 10.33 14.82; Br64 4.14 9.27 20.06; Br73 4.51 5.96 18.66; F75 6.24 7.33 22.90; F76 5.46 7.94 21.84", "the path's end": "Ge31 6.07 8.12 11.66; Ge40 5.65 7.85 14.04; Ge46 5.02 8.34 20.38; Ge49 7.81 6.99 14.78; Ge50 5.96 10.17 14.77; Br64 4.17 10.43 20.46; Br73 3.93 6.91 19.03; F75 6.66 8.42 19.93; F76 5.03 7.69 21.96"}, "notes_on_the_results": {"doubts": ["The layer is crowded, with a Br of the reacting atom 3.31 Å from another atom's, and the energies include that strain or its relief.", "By the path's start, Ge37–Ge46 parted too. The search didn't ask for that, and the energies include it.", "In the surface before the step Br74 lies 2.8 Å under Ge46, where it may not get directly from the gas.", "By the path's start Ge46, Br64, Br73 and Br74 have already moved by over 1 Å, with Ge37–Ge46 and Ge40–Ge46 parted. No saddle was located for that, and one may lie higher."]}, "run_times": ["r²SCAN+rVV10 relaxation, with the learned potential PET-MAD choosing the steps, 9 runs (72 to 74 atoms): 64 to 265 s each on 16 vCPUs (AMD EPYC, Intel Xeon).", "r²SCAN+rVV10 single point, with a search for lower electronic states, 11 runs (72 to 76 atoms): 94 to 703 s each on 16 vCPUs (AMD EPYC, AMD EPYC 9755, Intel Xeon).", "search for the lowest product with the learned potential PET-MAD and D3(BJ), 3 runs (74 to 76 atoms): 201 to 372 s each on 16 vCPUs (AMD EPYC).", "r²SCAN+rVV10 relaxation of a molecule in the DFT code, with the learned potential PET-MAD choosing the steps, 2 runs (2 atoms): 9 to 16 s each on 8 vCPUs (AMD EPYC).", "r²SCAN+rVV10 single point of a molecule in the DFT code, with a search for lower electronic states, 2 runs (2 atoms): 12 to 18 s each on 8 vCPUs (AMD EPYC).", "relaxations with the learned potential PET-MAD and D3(BJ) (74 atoms): 257 s on 8 vCPUs (AMD EPYC).", "search for the step's paths with the learned potential PET-MAD and D3(BJ), 2 runs (76 atoms): 1,445 to 3,064 s each on 16 vCPUs (AMD EPYC).", "starts for a second search with the learned potential PET-MAD and D3(BJ), 2 runs (76 atoms): 223 to 264 s each on 8 vCPUs (AMD EPYC).", "searches for saddles and their ends with a learned potential, and not DFT, 2 runs (76 atoms): 105 to 258 s each on one shared H100.", "r²SCAN+rVV10 search for saddles and their ends in the DFT code, with the learned potential PET-MAD choosing the steps (76 atoms): 1,539 s on 16 vCPUs (Intel Xeon).", "rev-vdW-DF2 single point of a molecule in the DFT code, with a search for lower electronic states (2 atoms): 8 s on 8 vCPUs (AMD EPYC).", "RPBE single point of a molecule in the DFT code, with a search for lower electronic states (2 atoms): 5 s on 8 vCPUs (AMD EPYC).", "HSE06-D3(BJ) single point of a molecule in the DFT code, with a search for lower electronic states (2 atoms): 14 s on 8 vCPUs (AMD EPYC).", "rev-vdW-DF2 single point, with a search for lower electronic states, 2 runs (74 to 76 atoms): 152 to 294 s each on 16 vCPUs (AMD EPYC, Intel Xeon).", "RPBE single point, with a search for lower electronic states, 2 runs (74 to 76 atoms): 147 to 301 s each on 16 vCPUs (AMD EPYC, Intel Xeon).", "HSE06-D3(BJ) single point, with a search for lower electronic states, 2 runs (74 to 76 atoms): 24 to 25 s each on one H100.", "r²SCAN+rVV10 force constants by finite differences in the DFT code, 2 runs (74 to 76 atoms): 907 to 2,571 s each on 16 vCPUs (AMD EPYC, Intel Xeon).", "r²SCAN+rVV10 force constants by finite differences in the DFT code (2 atoms): 20 s on 8 vCPUs (AMD EPYC).", "search for open lines to the bond with the learned potential PET-MAD and D3(BJ) (76 atoms): 1,005 s on 16 vCPUs (AMD EPYC)."]}